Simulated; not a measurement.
{"formula": "C10H10CrO5S", "space_group": "P-1", "property": "effective masses", "method": {"name": "r²SCAN+rVV10 without spin–orbit coupling or phonons, as the bare bands' conductivity masses, averaged over each edge's carriers at 300 K", "program": "The DFT code and BoltzTraP2 26.3.1"}, "notes": ["A carrier's mass is the harmonic mean over directions.", "The distance to the next band is the least at one k-point, among the states within 0.1 eV of the edge.", "A density-of-states mass gives the effective density of states at 300 K, and can lie under the conductivity mass where a band isn't parabolic.", "Values are capped at 50 mₑ. A heavier mass is only rough, and the interpolation's noise can make it far too light.", "Coordinates of k are in the reciprocal axes of the conventional cell.", "The remaining notes are on the crystal's structure and ground state.", "In a crystal of molecules, the gap in r²SCAN+rVV10 was typically 35 to 45% narrower than by G₀W₀ in our tests."], "structure": {"cell": {"a": 6.005, "b": 8.44, "c": 12.321, "alpha": 77.84, "beta": 80.83, "gamma": 87.24}, "sites": [["Cr", "2i", 0.178, 0.2773, 0.1909], ["H", "2i", 0.086, 0.644, 0.3704], ["H", "2i", 0.1375, 0.3913, 0.5166], ["H", "2i", 0.1253, 0.0982, 0.6123], ["H", "2i", 0.1648, 0.4459, 0.6443], ["H", "2i", 0.1573, 0.151, 0.7397], ["H", "2i", 0.2409, 0.8367, 0.1975], ["H", "2i", 0.3442, 0.9815, 0.078], ["H", "2i", 0.4655, 0.731, 0.3462], ["H", "2i", 0.4681, 0.1297, 0.835], ["H", "2i", 0.496, 0.232, 0.5226], ["C", "2i", 0.0098, 0.7608, 0.6694], ["C", "2i", 0.0249, 0.8271, 0.8726], ["C", "2i", 0.039, 0.4781, 0.1449], ["C", "2i", 0.0976, 0.355, 0.6078], ["C", "2i", 0.1978, 0.188, 0.6484], ["C", "2i", 0.333, 0.0562, 0.2352], ["C", "2i", 0.3675, 0.9314, 0.1644], ["C", "2i", 0.3803, 0.3093, 0.0543], ["C", "2i", 0.3782, 0.3812, 0.2546], ["C", "2i", 0.4528, 0.1896, 0.6134], ["O", "2i", 0.0432, 0.3966, 0.8822], ["O", "2i", 0.1178, 0.7857, 0.5819], ["O", "2i", 0.148, 0.891, 0.911], ["O", "2i", 0.5035, 0.3307, 0.9715], ["O", "2i", 0.4968, 0.4474, 0.2943], ["S", "2i", 0.4171, 0.0114, 0.3613]], "relaxed_in": "r²SCAN+rVV10", "starting_structure": "a measured one from the Crystallography Open Database"}, "values": {"electron_mass_mₑ": 29, "electron_masses_by_direction_mₑ": {"at 30° from [101]": 21, "at 21° from [10−1]": 25, "at 8° from b": "over 50"}, "electron_density_of_states_mass_mₑ": 12, "effective_density_of_conduction_states_at_300_K_per_cm3": 1e+21, "conduction_bottom_at": "zone-boundary point k = (0.5, 0.5, 0.5)", "distance_to_the_next_conduction_band_eV": 0.05, "hole_mass_mₑ": "over 50", "hole_masses_by_direction_mₑ": {"at 5° from [1−10]": "over 50", "at 27° from [110]": "over 50", "at 4° from c": "over 50"}, "hole_density_of_states_mass_mₑ": 18, "effective_density_of_valence_states_at_300_K_per_cm3": 2e+21, "valence_top_at": "zone-boundary point k = (0, 0, 0.5)", "distance_to_the_next_valence_band_eV": 0.08}, "ground_state": {"method": "r²SCAN+rVV10", "program": "dft", "energy_above_hull_meV_per_atom": 342, "magnetic_order": "none"}, "notes_on_the_results": {"notes": ["Electrons, whose edge lies at the zone-boundary point k = (0.5, 0.5, 0.5): 20.9 mₑ at 30° from [101], 25.2 at 21° from [10−1] and 62 at 8° from b, with a harmonic mean of 28.9. Their density-of-states mass, with all bands and valleys, is 11.8 mₑ. At the edge's own wavevector, the next band lies 0.13 eV higher. Among the states within 0.1 eV of the edge, that vertical distance falls to about 0.05 eV.", "Holes, whose edge lies at the zone-boundary point k = (0, 0, 0.5): 100 mₑ at 5° from [1−10], 190 at 27° from [110] and 570 at 4° from c, with a harmonic mean of 180. Their density-of-states mass, with all bands and valleys, is 18.2 mₑ. At the edge's own wavevector, the next band lies 0.10 eV lower. Among the states within 0.1 eV of the edge, that vertical distance falls to about 0.08 eV."], "on_the_method": {"known_error": "We have no test on crystals of molecules or on bands as narrow as its electrons' and holes', whose masses depend strongly on the functional, and whose real carriers often hop as small polarons."}}, "run_times": {"this_property": ["r²SCAN+rVV10 single point with band energies, 5 runs (54 atoms, 20 k-points): from 9 s (bands at 2 k-points) to 48 s (bands at 320 k-points) on 16 vCPUs, summing to 2.8 min.", "BoltzTraP2, band interpolation and Boltzmann transport (54 atoms, 7 bands, 70 irreducible k-points): 2 s on 4 vCPUs (Intel Xeon).", "Together these used 44 vCPU-minutes."]}}